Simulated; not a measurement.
{"material": "amorphous Hf₅₃Al₄₇ oxide", "family": "amorphous high-κ oxides", "design": {"base": "Hf", "second": "Al", "second_percent": 47, "third": null, "third_percent": 0, "fourth": null, "fourth_percent": 0, "nitrogen": 0}, "nominal_atomic_percent": {"Al": 17.0, "Hf": 19.17, "O": 63.83}, "method": "One cell of this glass, which learned potentials quenched from the melt and DFT then relaxed. One cell's values scatter about the glass's. Springs kept the hot anions from pairing. So fast a quench leaves more disorder than a real glass has, and the composition may really crystallise or unmix. VASP then calculated the cells in r²SCAN+rVV10 at one k-point, without spin. A cell counts as relaxed if no force is over 0.15 eV/Å. A learned potential proposes how the ions follow a strain or a field, and directions in which it slides are pinned. That can leave one cell's modulus a fifth too high. The moduli are Voigt's averages, an upper bound. Neighbours are counted within 1.32 times the cation's usual distance to its three nearest anions, and their means are over the cations. The mean bond length averages each kind of bond's median. The formation energy is from the elements' crystals and molecules, whose runs had their own cutoff and k-meshes, with no correction. The electrons' responses are plain r²SCAN's. The spectrum is of independent electrons on a finer mesh, with the empty bands raised by HSE06's shift. Tauc's line is fitted where α is 30,000 to 200,000 per cm, and no gap is given where it ends well below the cells' lowest transitions. The index is at 633 nm, from ε∞ in a finite field, with that spectrum's dispersion.", "check_against_measurements": {"summary": "Against measurements on dense films and bulk glasses of oxides and oxynitrides, this method's mean error, and its root-mean-square error in a change, were: density 1% low and 5% (45 cases); Young's modulus 18% low and 21% (29 cases); index 1% high and 3% (34 cases); dielectric constant κ 3% low and 37% (76 cases); Tauc gap 13% low and 23% (31 cases, and 1 with no value). Over amorphous materials of all sorts, they were 1% high and 2% for 50 bond lengths, and 1% high and 13% for 53 coordination numbers. No formation energy or thermal conductivity was compared.", "properties": {"density": {"bar": "met", "least_change_taken_as_resolved": "12%"}, "Young's modulus": {"bar": "missed, with an error in a change of 21% (23% among films), against a bar of 11% and 64% for predicting no change", "least_change_taken_as_resolved": "26%"}, "refractive index": {"bar": "missed, with an error in a change of 4.1% among films, against a bar of 3.5% and 19% for predicting no change", "least_change_taken_as_resolved": "7%"}, "dielectric constant κ": {"bar": "missed, with an error in a change of 37% (45% among films), against a bar of 15% and 90% for predicting no change", "least_change_taken_as_resolved": "57%"}, "Tauc gap": {"bar": "missed, with an error in a change of 23%, against a bar of 9% and 39% for predicting no change", "least_change_taken_as_resolved": "26%"}, "mean bond length": {"bar": "missed, with an error in a change of 2.7% among films, against a bar of 2% and 22% for predicting no change", "least_change_taken_as_resolved": "4%"}, "mean coordination number": {"bar": "missed, with an error in a change of 13% (15% among films), against a bar of 10% and 69% for predicting no change", "least_change_taken_as_resolved": "17%"}}}, "atoms_in_the_cell": {"Al": 16, "Hf": 19, "O": 62}, "density_g_per_cm3": 7.297, "youngs_modulus_gpa": 175.206, "mean_coordination": 5.714, "mean_bond_length_angstrom": 1.999, "formation_energy_ev_per_atom": -3.507, "bulk_modulus_gpa": 162.11, "shear_modulus_gpa": 66.373, "failures": [], "structure_from_the_learned_potential": {"cubic_cell_side_angstrom": 10.324, "positions_angstrom": {"Al": [[5.332, 7.816, 5.796], [9.213, 9.659, 3.46], [8.003, 3.002, 6.342], [1.957, 2.885, 2.141], [9.129, 4.707, 0.978], [8.291, 7.604, 5.04], [1.2, 0.926, 4.412], [0.195, 1.705, 8.864], [0.46, 3.554, 6.059], [7.0, 8.914, 0.504], [4.806, 1.721, 2.06], [4.414, 5.145, 7.409], [8.984, 1.336, 1.123], [5.943, 5.203, 10.136], [8.638, 3.856, 8.784], [3.731, 9.272, 3.192]], "Hf": [[1.696, 9.032, 7.924], [7.341, 6.871, 8.421], [6.845, 1.471, 9.302], [10.19, 7.975, 0.228], [5.989, 6.689, 3.036], [4.063, 7.929, 0.123], [5.008, 3.647, 4.412], [2.714, 6.638, 4.929], [1.592, 0.043, 1.447], [3.3, 2.008, 6.793], [6.282, 0.54, 4.505], [3.081, 5.352, 1.931], [1.496, 5.146, 9.363], [0.054, 6.025, 3.434], [4.993, 9.75, 7.878], [7.964, 3.432, 3.432], [3.693, 2.795, 9.878], [8.766, 10.153, 6.58], [10.295, 6.37, 6.785]], "O": [[1.621, 2.238, 5.581], [6.049, 7.961, 7.455], [4.039, 3.889, 6.246], [2.178, 3.823, 0.57], [7.198, 3.058, 7.961], [7.792, 9.369, 4.777], [3.968, 5.377, 3.906], [10.184, 9.321, 1.803], [9.341, 3.375, 4.985], [9.463, 7.895, 3.702], [9.155, 6.053, 5.193], [2.566, 6.473, 0.209], [2.007, 2.156, 8.558], [5.482, 9.473, 9.931], [7.679, 4.857, 10.191], [3.683, 3.028, 2.824], [3.551, 8.354, 8.516], [6.63, 6.988, 4.944], [0.053, 0.084, 7.881], [0.339, 1.21, 0.312], [4.453, 6.86, 1.827], [0.96, 1.632, 2.809], [1.331, 4.447, 2.735], [5.496, 2.068, 0.436], [10.216, 6.247, 1.119], [8.658, 5.46, 7.79], [1.151, 5.344, 5.167], [2.269, 10.058, 3.674], [6.191, 2.25, 3.228], [6.825, 3.824, 5.284], [8.81, 3.04, 1.622], [6.3, 4.735, 2.944], [8.77, 8.044, 6.815], [7.11, 0.047, 7.917], [10.095, 4.231, 9.816], [0.976, 4.73, 7.426], [4.148, 6.575, 6.406], [4.322, 7.961, 4.218], [3.072, 1.488, 1.066], [8.32, 8.073, 9.819], [1.937, 6.929, 3.1], [3.236, 9.098, 1.503], [4.599, 4.458, 0.588], [5.872, 5.339, 8.333], [3.009, 10.306, 7.043], [5.982, 6.999, 10.139], [7.719, 0.222, 0.435], [10.145, 0.005, 4.969], [1.429, 9.191, 9.981], [0.591, 7.088, 8.733], [4.721, 1.562, 8.336], [1.48, 7.777, 6.308], [9.702, 2.773, 7.384], [4.684, 1.703, 5.277], [5.013, 0.118, 2.899], [3.327, 4.493, 8.637], [8.491, 0.838, 2.868], [6.959, 8.12, 2.082], [8.718, 5.181, 2.698], [8.741, 2.111, 9.569], [5.326, 9.62, 5.841], [7.704, 1.364, 5.736]]}}, "structure_relaxed_by_dft": {"cubic_cell_side_angstrom": 10.309, "positions_angstrom": {"Al": [[5.333, 7.799, 5.789], [9.203, 9.624, 3.461], [7.992, 3.002, 6.333], [1.942, 2.87, 2.13], [9.12, 4.691, 0.974], [8.282, 7.579, 5.047], [1.195, 0.919, 4.412], [0.188, 1.706, 8.862], [0.462, 3.541, 6.057], [6.988, 8.898, 0.495], [4.803, 1.732, 2.059], [4.404, 5.147, 7.402], [8.957, 1.333, 1.134], [5.939, 5.204, 10.129], [8.617, 3.84, 8.771], [3.739, 9.269, 3.186]], "Hf": [[1.698, 9.023, 7.912], [7.346, 6.861, 8.404], [6.826, 1.455, 9.288], [10.182, 7.961, 0.227], [5.97, 6.698, 3.035], [4.061, 7.919, 0.121], [4.992, 3.654, 4.403], [2.7, 6.657, 4.913], [1.595, 0.036, 1.448], [3.309, 2.01, 6.77], [6.3, 0.537, 4.478], [3.078, 5.334, 1.927], [1.486, 5.137, 9.359], [0.055, 6.001, 3.43], [4.979, 9.734, 7.848], [7.935, 3.47, 3.435], [3.685, 2.786, 9.858], [8.75, 10.139, 6.584], [10.293, 6.358, 6.778]], "O": [[1.62, 2.227, 5.576], [6.039, 7.949, 7.447], [4.039, 3.892, 6.239], [2.168, 3.817, 0.568], [7.177, 3.047, 7.949], [7.785, 9.342, 4.793], [3.943, 5.373, 3.9], [10.176, 9.288, 1.81], [9.336, 3.385, 4.976], [9.45, 7.869, 3.706], [9.146, 6.029, 5.189], [2.565, 6.469, 0.201], [2.002, 2.153, 8.554], [5.479, 9.474, 9.901], [7.671, 4.853, 10.176], [3.673, 3.034, 2.817], [3.542, 8.345, 8.498], [6.626, 6.962, 4.942], [0.053, 0.084, 7.876], [0.334, 1.207, 0.324], [4.443, 6.84, 1.815], [0.949, 1.619, 2.81], [1.307, 4.43, 2.727], [5.483, 2.066, 0.434], [10.222, 6.216, 1.09], [8.653, 5.439, 7.786], [1.167, 5.339, 5.164], [2.279, 10.045, 3.68], [6.183, 2.262, 3.219], [6.817, 3.828, 5.276], [8.798, 3.035, 1.638], [6.267, 4.739, 2.943], [8.758, 8.016, 6.819], [7.105, 0.043, 7.892], [10.079, 4.202, 9.798], [0.968, 4.71, 7.419], [4.136, 6.573, 6.393], [4.337, 7.945, 4.189], [3.056, 1.495, 1.075], [8.315, 8.063, 9.805], [1.922, 6.923, 3.081], [3.245, 9.088, 1.501], [4.587, 4.457, 0.577], [5.864, 5.34, 8.324], [3.007, 10.296, 7.027], [5.987, 7.004, 10.132], [7.707, 0.217, 0.43], [10.131, 10.304, 4.963], [1.436, 9.184, 9.969], [0.596, 7.083, 8.718], [4.714, 1.56, 8.318], [1.479, 7.774, 6.293], [9.679, 2.758, 7.373], [4.686, 1.703, 5.264], [5.01, 0.132, 2.888], [3.316, 4.487, 8.622], [8.452, 0.8, 2.866], [6.937, 8.137, 2.091], [8.682, 5.205, 2.672], [8.722, 2.101, 9.564], [5.319, 9.6, 5.812], [7.697, 1.367, 5.721]]}}, "run_times": ["melt and quench on the learned potential PET-MAD-S 1.6 (with VASP's single points, to correct its pressure), 2 runs (97 atoms): 6,500 to 6,639 s each on 4 vCPUs (AMD EPYC).", "r²SCAN+rVV10 relaxation in VASP, 6 runs (97 to 102 atoms): 228 to 527 s each on 16 vCPUs (AMD EPYC, Intel Xeon).", "r²SCAN response to a field in VASP, 4 runs (97 to 102 atoms): 743 to 1,150 s each on 16 vCPUs (AMD EPYC, Intel Xeon).", "r²SCAN+rVV10 force constants in VASP, 4 runs (97 to 102 atoms): 495 to 874 s each on 16 vCPUs (AMD EPYC).", "r²SCAN+rVV10 elastic constants in VASP, 6 runs (97 to 102 atoms): 650 to 1,090 s each on 16 vCPUs (AMD EPYC, Intel Xeon).", "HSE06 levels in VASP, 4 runs (97 to 102 atoms): 140 to 230 s each on 16 vCPUs (AMD EPYC, Intel Xeon).", "r²SCAN optical spectrum in VASP, 4 runs (97 to 102 atoms): 379 to 470 s each on 16 vCPUs (AMD EPYC, Intel Xeon).", "melt and quench on the learned potential PET-MAD-S 1.6, 4 runs (97 to 102 atoms): 4,944 to 5,666 s each on 4 vCPUs (AMD EPYC, Intel Xeon)."]}